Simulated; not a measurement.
{"formula": "Sc3ZnAl2", "space_group": "P4/mmm", "property": "Bader charges", "method": {"name": "r²SCAN, with Bader's analysis of the density", "program": "our DFT code", "known_error": "In our tests on over 100 crystals, our DFT code's and VASP's mean charges of an element differed by 0.01 e in the median, and by about 0.3 e at most, in perchlorates, where our DFT code's match a calculation with all the electrons."}, "notes": ["Sites are numbered by element in the order of the structure's list, and are given only where an element's atoms differ by 0.05 e or more.", "A Bader charge is not an oxidation state: in a salt it's usually smaller, and in an alloy it also counts how the atoms share the space.", "Our own script averages the atoms' charges, and gives any maximum of the density on a bond between two like atoms of a non-metal or metalloid to those atoms.", "Electrons between the atoms, as in an electride, count as an atom's unless the density has a maximum there."], "values": {"mean_charges_e": {"Sc": 1.34, "Zn": -1.34, "Al": -1.34}, "charges_of_unlike_sites_e": {"Sc1": 1.3, "Sc2": 1.36}, "mean_basin_volumes_Å3": {"Sc": 12.5, "Zn": 23.5, "Al": 26.4}}, "structure": {"cell": {"a": 3.315, "c": 10.359}, "sites": [["Sc", "1a", 0, 0, 0], ["Sc", "2g", 0, 0, 0.341], ["Zn", "1d", 0.5, 0.5, 0.5], ["Al", "2h", 0.5, 0.5, 0.1715]], "relaxed_in": "r²SCAN", "starting_structure": "a calculated one from the Alexandria database"}, "ground_state": {"method": "r²SCAN", "program": "our DFT code", "energy_above_hull_meV_per_atom": 0, "magnetic_order": "none"}, "run_times": {"this_property": ["Our DFT code, r²SCAN single point with Bader charges (6 atoms, 768 k-points): 13 s on 4 vCPUs (AMD EPYC)."]}}